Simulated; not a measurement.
{"formula": "BiInSbO6", "space_group": "P4_2nm", "property": "plasma frequency and Fermi velocity", "method": {"name": "r²SCAN", "program": "The DFT code and BoltzTraP2 26.3.1", "known_error": "In our tests on 28 metals, its plasma frequencies missed the measured ones by 13% in the median and were mostly too high, most of all in the magnets Fe and FeSn, at 1.7 and 2.6 times the measured."}, "notes": ["BoltzTraP2 interpolated the bands from 105 irreducible k-points. The sums over the Fermi surface are at 300 K, without spin–orbit coupling. The plasma frequency is Drude's, unscreened. All electrons are taken to have one mean free path λ, which isn't calculated. Correlations that make electrons heavier are left out.", "The remaining notes are on the crystal's structure and ground state.", "By the formula's charges, its Bi or Sb has a partly filled s shell, so in the real crystal those ions may split into two valences and open a gap. In our tests BaBiO₃, SrBiO₃ and BiO₂ were metals with one Bi site, but had gaps in lower forms with two."], "values": {"plasma_frequency_eV": 2.09, "rms_fermi_velocity_1e5_m_per_s": 3.03, "resistivity_times_mean_free_path_1e-16_ohm_m2": 36.3, "lowest_plasma_frequency_eV": 1.09, "highest_plasma_frequency_eV": 2.44, "resistivity_times_mean_free_path_along_best_axis_1e-16_ohm_m2": 26.5, "resistivity_times_mean_free_path_along_worst_axis_1e-16_ohm_m2": 137}, "structure": {"cell": {"a": 4.893, "c": 9.96}, "sites": [["Bi", "2a", 0, 0, 0], ["In", "2a", 0, 0, 0.3307], ["Sb", "2a", 0, 0, 0.6662], ["O", "4c", 0.1825, 0.1825, 0.5094], ["O", "4c", 0.1901, 0.1901, 0.8175], ["O", "4c", 0.2111, 0.2111, 0.1685]], "relaxed_in": "r²SCAN", "starting_structure": "a calculated one from the Alexandria database"}, "ground_state": {"method": "r²SCAN", "program": "dft", "energy_above_hull_meV_per_atom": 70, "magnetic_order": "none"}, "notes_on_the_results": {"notes": ["The plasma frequency is 2.44 eV in the ab plane and 1.09 along c, with a root mean square of 2.09. On their own k-mesh, these sums have 0.24 states per eV and atom at the Fermi level.", "The resistivity times λ is 26.5 × 10⁻¹⁶ Ω m² in the ab plane and 137 along c, with a harmonic mean of 36.3."]}, "run_times": {"this_property": ["r²SCAN single point with band energies, 3 runs (18 atoms, 192 k-points): from 14 s (bands at 40 k-points) to 42 s (bands at 320 k-points) on 16 vCPUs (AMD EPYC), summing to 72 s.", "BoltzTraP2, band interpolation and Boltzmann transport, 2 runs (18 atoms, 2 bands): 2 s (40 irreducible k-points) and 3 s (105 irreducible k-points) on 4 vCPUs (AMD EPYC).", "Together these used 20 vCPU-minutes."]}}